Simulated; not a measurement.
{"formula": "Na2CuAs", "space_group": "Cmcm", "property": "spin–orbit splittings at the band edges", "method": {"name": "r²SCAN with spin–orbit coupling", "program": "dft", "known_error": "In our tests on 11 semiconductors with no atom heavier than tellurium, r²SCAN's split-off energies were typically 5% under the measured ones (in Carrier and Wei, arXiv:cond-mat/0403409), while its gaps are usually too narrow, and its spin splittings have had only one test against measurement (Sakano et al., arXiv:1205.3005)."}, "notes": ["The bands, and so the gap, were made self-consistent with spin–orbit coupling, with no atom moved.", "The crystal has an inversion, which with time reversal keeps every level twofold, so no band's spins are split.", "Coordinates of k are in the reciprocal axes of the conventional cell."], "structure": {"cell": {"a": 8.806, "b": 7.154, "c": 5.255}, "sites": [["Na", "8g", 0.1741, 0.3545, 0.25], ["Cu", "4a", 0, 0, 0], ["As", "4c", 0, 0.7324, 0.25]], "relaxed_in": "r²SCAN", "starting_structure": "a calculated one from the Materials Project"}, "values": {"r²SCAN_gap_without_the_coupling_eV": 0.86, "r²SCAN_gap_with_the_coupling_eV": 0.85, "valence_top_at": "zone-boundary point k = (1, 0, 0)", "conduction_bottom_at": "Γ", "valence_spin_splitting_meV": 0, "valence_spin_splitting_coefficient_α_eV_Å": 0, "conduction_spin_splitting_meV": 0, "conduction_spin_splitting_coefficient_α_eV_Å": 0}, "ground_state": {"method": "r²SCAN", "program": "dft", "energy_above_hull_meV_per_atom": 0, "magnetic_order": "none"}, "notes_on_the_results": {"notes": ["Without the coupling, neither edge is a threefold level that lies clear of the other bands, so no split-off energy is given.", "The remaining notes are on the crystal's structure and ground state.", "At its size, the gap in r²SCAN is typically 20 to 40% too narrow, by our tests, and can be under half the real one."]}, "run_times": {"this_property": ["r²SCAN+SOC single point with band energies (8 atoms, 105 k-points, with a search for the band edges over many further k-points): 11 s on 16 vCPUs (AMD EPYC)."]}}